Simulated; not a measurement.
{"formula": "Co2NiAl9", "space_group": "Immm", "property": "electric field gradients and quadrupole couplings", "method": {"name": "r²SCAN", "program": "our DFT code", "known_error": "In our tests on 74 crystals, 83 quadrupole couplings of various elements lay typically 10% from the measured ones, and within 25% four times in five, though small ones can be far off."}, "notes": ["The gradients are for atoms at rest. Vzz is the tensor's principal value of largest size. A coupling is the size of eQVzz/h, for the isotope's tabulated quadrupole moment Q (Stone, IAEA, INDC(NDS)-0833, 2021). A site's number counts its element's sites in the structure's order.", "The gradient at Ni is less sure than the known error says. In our repeats of gradients over 0.3 × 10²¹ V/m² that passed our other checks, our DFT code's and VASP's sizes differed by over a quarter at 17 of 48 sites of Ni and 12 of 44 of Ir, against 4% of all others.", "The remaining notes are on the crystal's structure and ground state.", "r²SCAN puts the magnetic metals Cr, Fe and Co too low in energy beside many of their compounds, so one that has been made can seem unstable, most of all where that element is among its competing phases."], "caution": "Some of these results are doubtful; see the notes after them.", "structure": {"cell": {"a": 7.47, "b": 11.928, "c": 15.347}, "sites": [["Co", "4e", 0.1862, 0, 0], ["Co", "4i", 0, 0, 0.3018], ["Co", "8n", 0.2046, 0.3316, 0], ["Ni", "8l", 0, 0.3126, 0.2888], ["Al", "2b", 0, 0.5, 0.5], ["Al", "2d", 0.5, 0, 0.5], ["Al", "4g", 0, 0.1674, 0], ["Al", "4i", 0, 0, 0.1355], ["Al", "4j", 0.5, 0, 0.2514], ["Al", "8l", 0, 0.1619, 0.4133], ["Al", "8l", 0, 0.3244, 0.1281], ["Al", "8m", 0.2367, 0, 0.401], ["Al", "16o", 0.1868, 0.1465, 0.2547], ["Al", "16o", 0.2002, 0.3447, 0.4105]], "relaxed_in": "r²SCAN", "starting_structure": "a calculated one from the Materials Project"}, "values": {"sites": {"Co1": {"Vzz_1e21_V_per_m2": -0.78, "asymmetry": 0.54, "isotope": "59Co", "quadrupole_coupling_size_MHz": 7.92, "highest_NQR_line_MHz": 1.64}, "Co2": {"Vzz_1e21_V_per_m2": 2.29, "asymmetry": 0.18, "isotope": "59Co", "quadrupole_coupling_size_MHz": 23.3, "highest_NQR_line_MHz": 4.97}, "Co3": {"Vzz_1e21_V_per_m2": 1.67, "asymmetry": 0.56, "isotope": "59Co", "quadrupole_coupling_size_MHz": 16.9, "highest_NQR_line_MHz": 3.51}, "Ni": {"Vzz_1e21_V_per_m2": -1.6, "asymmetry": 0.52, "isotope": "61Ni", "quadrupole_coupling_size_MHz": 6.27, "highest_NQR_line_MHz": 3.27}, "Al1": {"Vzz_1e21_V_per_m2": -4.97, "asymmetry": 0.7, "Vzz_axis": "along a (towards a neighbouring Co)", "isotope": "27Al", "quadrupole_coupling_size_MHz": 17.6, "highest_NQR_line_MHz": 4.9}, "Al2": {"Vzz_1e21_V_per_m2": 3.42, "asymmetry": 0.07, "Vzz_axis": "along c", "isotope": "27Al", "quadrupole_coupling_size_MHz": 12.1, "highest_NQR_line_MHz": 3.64}, "Al3": {"Vzz_1e21_V_per_m2": 3.95, "asymmetry": 0.57, "Vzz_axis": "along c", "isotope": "27Al", "quadrupole_coupling_size_MHz": 14.0, "highest_NQR_line_MHz": 3.98}, "Al4": {"Vzz_1e21_V_per_m2": -3.07, "asymmetry": 0.44, "Vzz_axis": "along c (towards a neighbouring Co)", "isotope": "27Al", "quadrupole_coupling_size_MHz": 10.9, "highest_NQR_line_MHz": 3.15}, "Al5": {"Vzz_1e21_V_per_m2": -4.76, "asymmetry": 0.68, "Vzz_axis": "along b", "isotope": "27Al", "quadrupole_coupling_size_MHz": 16.9, "highest_NQR_line_MHz": 4.71}, "Al6": {"Vzz_1e21_V_per_m2": 0.83, "asymmetry": 0.17, "Vzz_axis": "towards a neighbouring Ni", "isotope": "27Al", "quadrupole_coupling_size_MHz": 2.95, "highest_NQR_line_MHz": 0.881}, "Al7": {"Vzz_1e21_V_per_m2": -2.8, "asymmetry": 0.69, "Vzz_axis": "along c (towards a neighbouring Ni)", "isotope": "27Al", "quadrupole_coupling_size_MHz": 9.94, "highest_NQR_line_MHz": 2.77}, "Al8": {"Vzz_1e21_V_per_m2": 3.39, "asymmetry": 0.75, "Vzz_axis": "at 87° to its shortest bond (to Co)", "isotope": "27Al", "quadrupole_coupling_size_MHz": 12.0, "highest_NQR_line_MHz": 3.31}, "Al9": {"Vzz_1e21_V_per_m2": 3.59, "asymmetry": 0.86, "Vzz_axis": "at 89° to its shortest bond (to Co)", "isotope": "27Al", "quadrupole_coupling_size_MHz": 12.7, "highest_NQR_line_MHz": 3.45}, "Al10": {"Vzz_1e21_V_per_m2": -2.22, "asymmetry": 0.86, "Vzz_axis": "at 18° to its shortest bond (to Ni)", "isotope": "27Al", "quadrupole_coupling_size_MHz": 7.86, "highest_NQR_line_MHz": 2.13}}}, "ground_state": {"method": "r²SCAN", "program": "our DFT code", "energy_above_hull_meV_per_atom": 16, "magnetic_order": "none"}, "notes_on_the_results": {"notes": ["By Löwdin's projections, Al1's p orbital along the axis of Vzz holds 0.87 electrons, and the two across it 0.66 each on average; Al3's p orbital along the axis of Vzz holds 0.63 electrons, and the two across it 0.82 each on average; Al5's p orbital along the axis of Vzz holds 0.83 electrons, and the two across it 0.58 each on average. These counts move charge from anions to cations, so they compare only between sites with like neighbours, and to about 0.03 electron. In our tests such counts followed large changes of a gradient, but not always those of about 10%.", "At Co1, Co2, Co3 and Ni, a coarser mesh of k-points may change the gradient by up to a quarter, or by 0.04 × 10²¹ V/m² where it is small.", "Where the asymmetry is near 1, Vzz's sign and axis say little."]}, "run_times": {"this_property": ["Our DFT code, r²SCAN single point with electric field gradients, 2 runs (48 atoms): 26 s (96 k-points) and 71 s (192 k-points) on 16 vCPUs (Intel Xeon).", "Our DFT code, r²SCAN single point (48 atoms, 160 k-points): 2.2 min on 16 vCPUs (Intel Xeon).", "Together these used 61 vCPU-minutes."]}}